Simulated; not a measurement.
{"formula": "RuAsP", "space_group": "Pmn2_1", "property": "self-trapping of a carrier as a small polaron", "of": {"carrier": "electron"}, "method": {"name": "r²SCAN supercell at one k-point, searched from several distortions in PBEsol, with the carrier's self-interaction avoided by taking its energy from an orbital of the distorted, neutral cell and its forces from a run with a twentieth of it, and corrected for the cell's size", "program": "VASP 6.6.1, with our DFT code for the permittivities, and pydefect 0.10.1 for the correction", "known_error": "In 34 cases in oxides and halides, of which only three were free holes, it agreed with measurement on whether a carrier traps itself."}, "caution": "Some of these results are doubtful; see the notes after them.", "values": {"trapping_energy_eV": null}, "structure": {"cell": {"a": 2.946, "b": 6.063, "c": 5.273}, "sites": [["Ru", "2a", 0, 0.236, 0], ["As", "2a", 0, 0.6229, 0.1542], ["P", "2a", 0, 0.8838, 0.8204]], "relaxed_in": "r²SCAN", "starting_structure": "a calculated one from the Open Quantum Materials Database"}, "ground_state": {"method": "r²SCAN", "program": "our DFT code", "energy_above_hull_meV_per_atom": 6, "magnetic_order": "none"}, "notes_on_the_results": {"notes": ["The supercell has 48 atoms, and its images lie 10.0 Å apart. In that cell, at one mean-value k-point, away from Γ, VASP relaxed four starting distortions with PBEsol. In r²SCAN, at that k-point, the undistorted cell's lowest empty orbital is 70% on Ru, 19% on As and 11% on P, counting only what lies within spheres about the atoms, which would miss much of it if it is s-like. The electron's level is the energy of the lowest empty orbital of the distorted, neutral cell.", "Self-trapping energy: not settled, since from one starting structure its level reached the other band edge, which a semilocal gap puts too near, and the method can't follow it there.", "No starting structure that finished left the electron localised.", "The remaining notes are on the crystal's structure and ground state.", "In r²SCAN, a gap as narrow as this crystal's is often half the real one, or less."]}, "run_times": {"this_property": ["Our DFT code, r²SCAN single point (6 atoms, 108 k-points): 7 s on 4 vCPUs (Intel Xeon).", "Our DFT code, r²SCAN DFPT Γ-point phonons, permittivity and Born charges with their ground state (6 atoms, 240 k-points, further k-points of its own for the field's response): 24 s on 16 vCPUs (AMD EPYC)."]}}